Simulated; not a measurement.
{"formula": "Rh2ZrSn", "space_group": "Pmmn", "property": "relaxed structure and formation energy", "method": {"name": "r²SCAN", "program": "dft", "known_error": "On alloys and other crystals with few anions or none in our tests, it missed measured formation enthalpies by 0.05 eV per atom and volumes by 1.5% on average. Its competing phases and elements may have used any of our builds. Put on one zero, their energies agreed within 0.13 meV per atom in nine of ten, but about one magnetic run in fifty ended in another state."}, "notes": ["A learned potential took the relaxation's first steps, and DFT finished it. No distortion of lower symmetry was looked for, except any that an order of spins or orbitals brings, so the crystal may be unstable against one.", "The values with spin–orbit coupling rest on a further run, with no atom moved. All the others leave it out.", "The hull is built from a list of measured and predicted phases of these elements, in the same method. Most of those were relaxed by a learned potential and then loosely by DFT, which in a few left the potential's cell as it was.", "In our tests the cohesive energies of 22 transition metals missed by 0.4 eV per atom on average, and a compound carries its elements' errors in proportion.", "The states at the Fermi level are averaged over about 0.1 eV.", "r²SCAN puts grey tin, the reference for Sn, about 0.1 eV per atom too far below white tin, the metal (against the real difference in Mehl et al., arXiv:2010.07168). So a metal's formation energy can be about 0.1 eV too high for each Sn atom, as our fit to measured intermetallics also finds, with a wide scatter. That changes its energy above the hull only where elemental Sn is a competing phase."], "structure": {"origin_choice": 2, "cell": {"a": 4.734, "b": 6.048, "c": 4.754}, "sites": [["Rh", "4e", 0.25, 0.4974, 0.207], ["Zr", "2a", 0.25, 0.25, 0.7182], ["Sn", "2b", 0.25, 0.75, 0.7234]], "relaxed_in": "r²SCAN", "before_relaxation": {"source": "a calculated one from the Open Quantum Materials Database", "space_group": "Pmmn", "origin_choice": 2, "cell": {"a": 4.754, "b": 6.159, "c": 4.758}, "sites": [["Rh", "4e", 0.25, 0.5009, 0.2388], ["Zr", "2a", 0.25, 0.25, 0.745], ["Sn", "2b", 0.25, 0.75, 0.7423]]}}, "values": {"formation_energy_eV_per_atom": -0.807, "energy_above_hull_meV_per_atom": 34, "cohesive_energy_eV_per_atom": 5.77, "band_gap_eV": 0.0, "states_at_fermi_level_per_eV_per_atom": 0.5, "unenhanced_sommerfeld_coefficient_mJ_per_K2_per_mol_of_atoms": 1.18, "density_g_per_cm3": 10.14, "volume_Å3_per_atom": 17.02, "magnetic_order": "none", "formation_energy_with_spin_orbit_eV_per_atom": -0.804, "band_gap_with_spin_orbit_eV": 0.0, "states_at_fermi_level_with_spin_orbit_per_eV_per_atom": 0.5, "dimensions_of_bonding": 3, "is_polar": false, "nearest_neighbours_Å": {"Rh–Sn": 2.76, "Rh–Zr": 2.76}, "neighbours": {"Rh": "4 Sn (1 at 2.76, 2 at 2.82 and 1 at 2.89 Å), 4 Zr (1 at 2.76, 2 at 2.84 and 1 at 2.85 Å) and 4 Rh (1 at 2.99, 1 at 3.06 and 2 at 3.08 Å) [anticuboctahedron]", "Zr": "8 Rh (2 at 2.76, 4 at 2.84 and 2 at 2.85 Å) and 4 Sn (2 at 3.02 and 2 at 3.16 Å)", "Sn": "8 Rh (2 at 2.76, 4 at 2.82 and 2 at 2.89 Å) and 4 Zr (2 at 3.02 and 2 at 3.16 Å)"}, "lowest_mixture_of_other_formulas": [{"formula": "Zr2Rh3Sn2", "space_group": "R3m", "share_of_atoms": 0.583, "formation_energy_eV_per_atom": -0.867, "structure_is_by_analogy": true}, {"formula": "Zr2Rh5Sn", "space_group": "Pbam", "share_of_atoms": 0.333, "formation_energy_eV_per_atom": -0.885, "structure_is_from": "Alexandria"}, {"formula": "RhSn", "space_group": "Pnma", "share_of_atoms": 0.083, "formation_energy_eV_per_atom": -0.488, "structure_is_by_analogy": true}], "energy_above_that_mixture_meV_per_atom": 34}, "notes_on_the_results": {"notes": ["The formation energy is relative to fcc Rh, ω-Zr (lower in r²SCAN than its usual form) and grey Sn.", "Another structure of this formula, one from OQMD in space group I4/mmm, lies 30 meV per atom below the crystal. That structure has a formation energy of −0.837 eV per atom and 16.9 Å³ per atom, and is listed with 4 atoms in its primitive cell. On its own mesh of k-points, that structure's gap is zero in r²SCAN.", "The RhSn in the mixture lies 27 meV per atom below a measured form, which is in space group P2_13 (COD 1538742).", "No lower state came from starting with parallel or opposed spins."]}, "run_times": {"relaxation_and_ground_state": ["The learned potential PET-MAD, first guess at the structure, which DFT may not use (8 atoms): 19 s on 4 vCPUs (AMD EPYC).", "r²SCAN single point, 9 runs (8 atoms): from 6 s (240 k-points, light settings) to 17 s (240 k-points, spin-polarised, light settings) on 4 vCPUs, summing to 1.9 min.", "r²SCAN single point, 2 runs (16 atoms, 120 k-points, spin-polarised, light settings): 9 to 13 s each on 16 vCPUs (AMD EPYC).", "r²SCAN relaxation (8 atoms, 256 k-points, 8 steps): 10 s on 16 vCPUs (AMD EPYC).", "r²SCAN single point with band energies (8 atoms, 336 k-points, bands at 300 k-points): 8 s on 16 vCPUs (Intel Xeon).", "r²SCAN single point with density of states (8 atoms, 180 k-points, 1,440-point k-mesh for the density of states): 7 s on 16 vCPUs (AMD EPYC).", "r²SCAN+SOC single point with density of states (8 atoms, 180 k-points, 1,440-point k-mesh for the density of states): 28 s on 16 vCPUs (Intel Xeon).", "Together these used 29 vCPU-minutes."]}}